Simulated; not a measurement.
{"series": "In adatoms on α-quartz SiO₂(0001), with different endings", "what_changes": "the surface's ending", "about": "These values are gathered from the members' own records, and the series may have further members that aren't given here. A pair of members is compared in the methods that have both. The methods disagree on it if two put it in opposite orders, each by more than any stated margin, and it's otherwise too close to tell if one is within that margin. Signs are counted likewise. A percentage is null where the mean size is within the margin. Agreement between methods doesn't show that they're right.", "quantities": [{"quantity": "barrier for hopping, in the easiest direction, in eV", "methods_and_checks": ["Plane-wave PAW in the DFT code. Sites and paths were searched on a learned potential that was corrected to each member's first method, and were converged in every semilocal one, while any hybrid's values are single points. A barrier for hopping is the highest saddle on the lowest route that was found from the adatom's lowest site to a copy of it, less that site's energy. On flat faces, mostly of metals, r²SCAN+rVV10's barriers have a median error of 26% against 87 measurements, which misses our mark of 20%. Only 9 of them weren't on metals."], "members": [{"member": "bare α-quartz SiO₂(0001), closed by siloxane bridges", "note": "Its own record lists a doubt.", "r²SCAN+rVV10": 0.07, "PBEsol": 0.057, "HSE06": 0.021}, {"member": "α-quartz SiO₂(0001) with 9.7 geminal silanols per nm²", "note": "Its own record lists a doubt, and the adatom is only metastable on the surface. The search's lowest site opens no bond of the surface's caps. A separate start, with the atom inside one of the surface's bonds to H, ended with one O–H bond open, 0.56 eV lower in r²SCAN+rVV10. So any barriers are those of a metastable adatom, and the barrier to that reaction wasn't calculated. Any adsorption energy in this series is that of the opened structure.", "r²SCAN+rVV10": 0.14, "rev-vdW-DF2": 0.134, "PBEsol": 0.206, "HSE06": 0.11}], "agreement": {"margin": 0.02, "all methods": {"on_each_member's_sign": {"agree": 2, "disagree": 0}, "on_each_pair's_order": {"agree": 1, "disagree": 0}}, "PBEsol against r²SCAN+rVV10": {"on_each_member's_sign": {"agree": 2, "disagree": 0}, "on_each_pair's_order": {"agree": 1, "disagree": 0}, "mean_difference": 0.0265, "mean_absolute_difference_as_percent_of_the_mean_size": 37.6, "mean_absolute_difference_in_changes_between_members_as_percent_of_their_mean_size": 112.9}, "HSE06 against r²SCAN+rVV10": {"on_each_member's_sign": {"agree": 2, "disagree": 0}, "on_each_pair's_order": {"agree": 1, "disagree": 0}, "mean_difference": -0.0395, "mean_absolute_difference_as_percent_of_the_mean_size": 37.6, "mean_absolute_difference_in_changes_between_members_as_percent_of_their_mean_size": 27.1}}}, {"quantity": "adsorption energy, in eV", "methods_and_checks": ["Plane-wave PAW in the DFT code. Sites and paths were searched on a learned potential that was corrected to each member's first method, and were converged in every semilocal one, while any hybrid's values are single points. An adsorption energy is from the clean slab and the free atom, and is negative where the atom binds. Against 26 measured adsorption energies of metal atoms, nearly all on metals, r²SCAN+rVV10's median error is 26% (0.53 eV; always guessing the measured median gives 15%), and it binds too strongly in 21. That misses our mark of 10%."], "members": [{"member": "bare α-quartz SiO₂(0001), closed by siloxane bridges", "note": "Its own record lists a doubt.", "r²SCAN+rVV10": -0.289, "rev-vdW-DF2": -0.266, "PBEsol": -0.147, "HSE06+D3(BJ)": -0.442}, {"member": "α-quartz SiO₂(0001) with 9.7 geminal silanols per nm²", "note": "Its own record lists a doubt, and the adatom is only metastable on the surface. The search's lowest site opens no bond of the surface's caps. A separate start, with the atom inside one of the surface's bonds to H, ended with one O–H bond open, 0.56 eV lower in r²SCAN+rVV10. So any barriers are those of a metastable adatom, and the barrier to that reaction wasn't calculated. Any adsorption energy in this series is that of the opened structure.", "r²SCAN+rVV10": -1.059, "rev-vdW-DF2": -0.743, "PBEsol": -0.794}], "agreement": {"margin": 0.02, "all methods": {"on_each_member's_sign": {"agree": 2, "disagree": 0}, "on_each_pair's_order": {"agree": 1, "disagree": 0}}, "rev-vdW-DF2 against r²SCAN+rVV10": {"on_each_member's_sign": {"agree": 2, "disagree": 0}, "on_each_pair's_order": {"agree": 1, "disagree": 0}, "mean_difference": 0.169, "mean_absolute_difference_as_percent_of_the_mean_size": 25.1, "mean_absolute_difference_in_changes_between_members_as_percent_of_their_mean_size": 38.1}, "PBEsol against r²SCAN+rVV10": {"on_each_member's_sign": {"agree": 2, "disagree": 0}, "on_each_pair's_order": {"agree": 1, "disagree": 0}, "mean_difference": 0.203, "mean_absolute_difference_as_percent_of_the_mean_size": 30.2, "mean_absolute_difference_in_changes_between_members_as_percent_of_their_mean_size": 16.0}}}]}